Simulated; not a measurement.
{"material": "TiC on 6H-SiC(0001)", "family": "contacts to silicon carbide", "design": {"semiconductor": "6H-SiC", "face": "(0001)", "contact": "TiC"}, "name": "TiC on 6H-SiC(0001)", "semiconductor": "6H-SiC", "semiconductor_face": "(0001)", "contact": "TiC", "contact_structure": "rock salt", "contact_space_group": "Fm-3m", "spin": "none, so any magnetic order is left out", "terminating_element": null, "segregated_element": null, "method": "Periodic cells of alternating semiconductor and contact, each with two interfaces and its own orientation of the contact, which takes the strain. The learned potential PET-MAD chose each cell's endings and arrangement. Our DFT code then relaxed all but the semiconductor's middle in r²SCAN (PAW, 480 eV). A barrier joins r²SCAN's Fermi level to the bulk's HSE06 band edges through the electrostatic potential in that middle, with spin–orbit coupling in the valence edge. It is the named face's, and the interface energy is the mean of that face's and the opposite one's. The interface energy is against the bulk semiconductor and the strained contact, whose strain energy is the learned potential's, at the chemical potentials given, which are in the middle of any range that is left free, and against the pure element for any added atoms. That with no reservoir has each cell at the potentials that favour it least, of those that the two crystals allow. A relaxation has settled once its forces are under 0.12 eV/Å and the next step promises under 0.03 eV, or once they are under 0.35 eV/Å and two steps have gained under 0.03 eV.", "check_against_measurements": {"summary": "This method failed its comparison with measurements on such contacts. Against 8 published barriers of cleanly laid or reacted contacts on bare 6H-SiC, it was 0.39 eV off (root mean square), and 0.18 eV too high on average. Seven more, on oxygen-covered 3C-SiC, were 0.71 eV too low. Over all 15, the difference between two contacts was 0.51 eV off, which is worse than the 0.41 eV of predicting none, and had the right sign in only 12 of 23 pairs that differ by 0.2 eV or more. Most compounds, and interface energies, are unchecked. The calculated gaps are 0.11 to 0.14 eV under the measured ones in Hara's thesis (Kyoto University). So these values are this method's, and aren't known to be a real contact's.", "properties": {}}, "notes": ["with one cell, the barrier is that of the arrangement found, and another search could give a different one", "on this polar face the barrier is rough, as the potential's slope in the semiconductor's middle is followed in a straight line to the face", "every interface is clean and at 0 K; the search lets the outer 3 to 4 Å of each crystal mix, which for a reactive metal can take up most or all of the contact, as that may be only 11 Å thick", "the search is short and can miss the lowest arrangement, and the barriers have no image lowering or band bending", "the k-mesh is shifted to leave out the zone's centre, so states at a band's very edge aren't sampled; a negative barrier means that the Fermi level lies in the band, and its size is rough", "VASP supplied the band edges' small steps from the k-mesh to the true extrema, and the spin–orbit shift", "the search could add or remove outer atoms, so the element that meets the contact needn't be the one that usually ends this face"], "electron_barrier_eV": 0.89, "hole_barrier_eV": 2.02, "hse06_band_gap_eV": 2.91, "interface_energy_J_per_m2": 1.09, "interface_energy_with_no_reservoir_J_per_m2": 1.44, "values_are": "means over the cells", "cells_without_a_result": 0, "barrier_standard_error_eV": 0.27, "barrier_standard_error_is": "from the 0.27 eV by which such a contact's cells usually scatter", "chemical_potentials_against_the_elements_eV": {"Si": -0.36, "C": -0.36, "Ti": -1.73}, "cells": [{"contact_face": "(111)", "contact_strains_percent": [0.5, 0.5], "area_angstrom2": 24.6, "formula": "C36Si24Ti15", "electron_barrier_eV": 0.89, "hole_barrier_eV": 2.02, "interface_energy_J_per_m2": 1.09, "rough_electron_barrier_at_the_opposite_face_eV": 0.18, "k_mesh": [6, 6, 1], "largest_force_eV_per_angstrom": 0.108, "relaxation_settled": true, "thickest_mixed_layer_angstrom": 0.0, "contact_atoms": 30, "contact_atoms_over_3.6_angstrom_from_the_semiconductors": 18, "structure_from_the_learned_potential": {"lattice_angstrom": [[0.0, 5.329, 0.0], [-4.615, -2.664, 0.0], [-0.003, 1.778, 31.737]], "species": ["C", "C", "C", "Ti", "Ti", "Ti", "C", "C", "C", "Si", "Si", "Si", "C", "C", "C", "Si", "Si", "Si", "C", "C", "C", "Si", "Si", "Si", "C", "C", "C", "Si", "Si", "Si", "C", "C", "C", "Si", "Si", "Si", "C", "C", "C", "Si", "Si", "Si", "C", "C", "C", "Si", "Si", "Si", "C", "C", "C", "Si", "Si", "Si", "Ti", "Ti", "Ti", "C", "C", "C", "Ti", "Ti", "Ti", "C", "C", "C", "Ti", "Ti", "Ti", "C", "C", "C", "Ti", "Ti", "Ti"], "cartesian_positions_angstrom": [[-4.615, -0.892, -13.166], [-3.077, 1.773, -13.166], [-1.538, -0.892, -13.166], [-1.538, 0.886, -12.085], [-3.076, -1.778, -12.085], [-4.615, 0.886, -12.085], [-4.615, -2.666, -10.424], [-1.539, 2.663, -10.424], [-3.078, -0.002, -10.424], [-1.539, -0.89, -9.745], [-3.077, 1.774, -9.745], [-4.615, -0.89, -9.745], [-3.078, 1.776, -7.87], [-1.539, -0.89, -7.87], [-4.615, -0.889, -7.87], [-1.539, 2.663, -7.228], [-3.077, -0.0, -7.228], [-4.617, -2.665, -7.228], [-3.077, 0.001, -5.349], [-0.002, 0.002, -5.348], [-1.54, 2.664, -5.348], [-0.0, 1.778, -4.713], [-1.539, 4.441, -4.713], [-3.078, 1.778, -4.713], [0.0, 1.776, -2.831], [-1.538, 4.441, -2.831], [-3.077, 1.776, -2.831], [-1.538, 0.888, -2.204], [-3.077, -1.776, -2.204], [0.0, 3.553, -2.204], [-1.538, 0.888, -0.317], [-3.077, -1.776, -0.317], [0.0, 3.553, -0.317], [-3.077, 0.0, 0.314], [0.0, 0.0, 0.314], [-1.538, 2.664, 0.314], [-3.077, 0.0, 2.206], [0.0, 0.0, 2.206], [-1.538, 2.664, 2.206], [-1.538, 0.888, 2.831], [-3.077, -1.776, 2.831], [0.0, 3.553, 2.831], [-1.538, 0.889, 4.732], [-3.076, -1.776, 4.732], [0.0, 3.553, 4.732], [0.001, 1.777, 5.342], [-1.538, 4.442, 5.342], [-3.077, 1.776, 5.343], [-3.079, 1.776, 7.247], [-0.002, 1.776, 7.247], [-1.541, 4.441, 7.247], [-0.002, 5.328, 7.837], [-3.079, -0.001, 7.837], [-1.54, 2.663, 7.837], [-3.077, 1.777, 9.841], [0.0, 1.777, 9.841], [-1.538, 4.441, 9.841], [0.0, 3.552, 10.965], [-1.538, 0.887, 10.965], [-3.076, 3.552, 10.965], [-1.538, 2.664, 12.279], [0.0, 5.329, 12.279], [-3.077, -0.0, 12.279], [0.0, 1.775, 13.503], [-1.538, 4.439, 13.503], [-3.076, 1.775, 13.503], [-3.077, 3.552, 14.76], [-0.001, 3.552, 14.76], [-1.539, 0.887, 14.76], [-1.54, 2.662, 16.014], [-3.078, -0.002, 16.014], [-0.001, 5.327, 16.014], [-0.002, 1.775, 17.232], [-1.54, 4.44, 17.232], [-3.079, 1.775, 17.232]]}, "structure_relaxed_in_r2scan": {"lattice_angstrom": [[0.0, 5.329, 0.0], [-4.615, -2.664, 0.0], [0.001, 1.776, 31.715]], "species": ["C", "C", "C", "Ti", "Ti", "Ti", "C", "C", "C", "Si", "Si", "Si", "C", "C", "C", "Si", "Si", "Si", "C", "C", "C", "Si", "Si", "Si", "C", "C", "C", "Si", "Si", "Si", "C", "C", "C", "Si", "Si", "Si", "C", "C", "C", "Si", "Si", "Si", "C", "C", "C", "Si", "Si", "Si", "C", "C", "C", "Si", "Si", "Si", "Ti", "Ti", "Ti", "C", "C", "C", "Ti", "Ti", "Ti", "C", "C", "C", "Ti", "Ti", "Ti", "C", "C", "C", "Ti", "Ti", "Ti"], "cartesian_positions_angstrom": [[-4.613, -0.89, -13.173], [-3.075, 1.774, -13.173], [-1.537, -0.89, -13.173], [-1.534, 0.884, -12.109], [-3.072, -1.78, -12.109], [-4.611, 0.884, -12.109], [-4.617, -2.665, -10.42], [-1.54, 2.664, -10.42], [-3.079, -0.0, -10.42], [-1.54, -0.889, -9.758], [-3.078, 1.776, -9.758], [-4.616, -0.889, -9.758], [-3.079, 1.776, -7.868], [-1.54, -0.888, -7.868], [-4.617, -0.888, -7.868], [-1.54, 2.665, -7.235], [-3.079, 0.0, -7.235], [-4.617, -2.664, -7.235], [-3.077, -0.0, -5.346], [-0.001, -0.0, -5.347], [-1.539, 2.664, -5.346], [-0.001, 1.776, -4.714], [-1.539, 4.44, -4.714], [-3.078, 1.776, -4.714], [0.0, 1.776, -2.831], [-1.538, 4.441, -2.831], [-3.077, 1.776, -2.831], [-1.538, 0.888, -2.204], [-3.077, -1.776, -2.204], [0.0, 3.553, -2.204], [-1.538, 0.888, -0.317], [-3.077, -1.776, -0.317], [0.0, 3.553, -0.317], [-3.077, 0.0, 0.314], [0.0, 0.0, 0.314], [-1.538, 2.664, 0.314], [-3.077, 0.0, 2.206], [0.0, 0.0, 2.206], [-1.538, 2.664, 2.206], [-1.538, 0.888, 2.831], [-3.077, -1.776, 2.831], [0.0, 3.553, 2.831], [-1.539, 0.888, 4.718], [-3.077, -1.776, 4.718], [-0.0, 3.553, 4.718], [-0.0, 1.776, 5.342], [-1.539, 4.441, 5.342], [-3.077, 1.776, 5.342], [-3.078, 1.776, 7.22], [-0.001, 1.776, 7.219], [-1.539, 4.441, 7.219], [-0.001, 5.329, 7.86], [-3.078, -0.0, 7.86], [-1.539, 2.664, 7.86], [-3.076, 1.775, 9.914], [0.0, 1.775, 9.914], [-1.538, 4.44, 9.914], [-0.001, 3.552, 11.017], [-1.54, 0.888, 11.017], [-3.078, 3.552, 11.017], [-1.539, 2.664, 12.34], [-0.0, 5.328, 12.34], [-3.077, -0.001, 12.34], [-0.0, 1.775, 13.525], [-1.538, 4.44, 13.525], [-3.077, 1.775, 13.525], [-3.077, 3.552, 14.776], [-0.001, 3.552, 14.776], [-1.539, 0.888, 14.776], [-1.538, 2.663, 16.018], [-3.076, -0.002, 16.018], [0.001, 5.327, 16.018], [-0.001, 1.776, 17.205], [-1.539, 4.44, 17.205], [-3.078, 1.776, 17.205]]}}], "notes_on_the_results": {"notes": ["the search could add or remove atoms at the chemical potentials given, as if from a reservoir, and the interface energy includes what that gained; had the two crystals been their only source, with pure elements left over, the same cells would give 1.44 J/m², or less if those elements reacted in turn"]}, "run_times": ["structure search with the learned potential PET-MAD, 2 runs (75 to 203 atoms): 497 to 940 s each on 16 vCPUs (AMD EPYC).", "r²SCAN relaxation in our DFT code (75 atoms): 61 s on 16 vCPUs (AMD EPYC).", "r²SCAN single point in our DFT code (75 atoms): 83 s on 16 vCPUs (AMD EPYC)."]}